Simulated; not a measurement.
{"formula": "NiCo2O6", "space_group": "Cmce", "property": "relaxed structure and formation energy", "method": {"name": "r²SCAN+U+rVV10 (U = 2.4 eV on Ni and 2.3 eV on Co)", "program": "dft", "known_error": "On oxides and halides with a U in our tests, it missed measured formation enthalpies by 0.03 eV per atom and volumes by 2% on average. Its competing phases and elements may have used any of our builds. Put on one zero, their energies agreed within 0.13 meV per atom in nine of ten, but about one magnetic run in fifty ended in another state."}, "notes": ["A learned potential took the relaxation's first steps, and DFT finished it. No distortion of lower symmetry was looked for, except any that an order of spins or orbitals brings, so the crystal may be unstable against one.", "The hull is built from a list of measured and predicted phases of these elements, in the same method. Most of those were relaxed by a learned potential and then loosely by DFT, which in a few left the potential's cell as it was.", "The energies of the metals with a U, and of O₂, F₂ and Cl₂, each have a shift that is fitted to measured formation enthalpies.", "A label such as O1 counts that element's sites, in the structure's order.", "The formation energy is relative to Ni's fitted energy, Co's fitted energy and O₂'s fitted energy.", "In our tests on oxides, the gap in r²SCAN with a U missed measured ones by 0.5 eV on average, and was about as often too wide as too narrow.", "r²SCAN+U+rVV10 can choose the wrong magnetic order, or give one to a crystal that really has none."], "caution": "Some of these results are doubtful; see the notes after them.", "structure": {"cell": {"a": 8.4, "b": 4.828, "c": 8.818}, "sites": [["Ni", "4a", 0, 0, 0], ["Co", "8d", 0.3334, 0, 0], ["O", "8f", 0, 0.1674, 0.3944], ["O", "16g", 0.166, 0.1657, 0.1057]], "relaxed_in": "r²SCAN+U+rVV10 (U = 2.4 eV on Ni and 2.3 eV on Co)", "before_relaxation": {"source": "a calculated one from the Materials Project", "space_group": "Cmce", "cell": {"a": 8.48, "b": 4.884, "c": 9.582}, "sites": [["Ni", "4a", 0, 0, 0], ["Co", "8d", 0.3334, 0, 0], ["O", "8f", 0, 0.1675, 0.402], ["O", "16g", 0.166, 0.166, 0.098]]}}, "values": {"formation_energy_eV_per_atom": -0.758, "energy_above_hull_meV_per_atom": 188, "band_gap_eV": 1.24, "gap_is_direct": false, "least_direct_gap_eV": 1.46, "density_g_per_cm3": 5.06, "volume_Å3_per_atom": 9.93, "magnetic_order": "antiferromagnetic", "kind_of_order_is_decided_in_this_method": true, "net_moment_μB_per_formula_unit": 0.0, "dimensions_of_bonding": 2, "is_polar": false, "nearest_neighbours_Å": {"Co–O": 1.86, "Ni–O": 1.86}, "neighbours": {"Ni": "6 O at 1.86 Å [NiO₆ octahedron, angles 83 to 97°]", "Co": "6 O (2 at 1.86 and 4 at 1.87 Å) [CoO₆ octahedron, angles 82 to 97°]", "O1": "1 Ni at 1.86 Å and 2 Co at 1.87 Å", "O2": "1 Ni at 1.86 Å and 2 Co at 1.86 and 1.87 Å"}, "shortest_distances_of_other_pairs_Å": {"Ni–Co": 2.79, "Co–Co": 2.79}, "lowest_mixture_of_other_formulas": [{"formula": "Co3O4", "space_group": "Fd-3m", "share_of_atoms": 0.518, "formation_energy_eV_per_atom": -1.294, "structure_is_from": "the Materials Project"}, {"formula": "O2", "share_of_atoms": 0.243}, {"formula": "Ni7O8", "space_group": "Fm-3m", "share_of_atoms": 0.238, "formation_energy_eV_per_atom": -1.155, "structure_is_from": "our own calculations"}], "energy_above_that_mixture_meV_per_atom": 188}, "notes_on_the_results": {"notes": ["In a separate calculation of its elastic constants at 0 K, a strain lowered the structure's energy, so it came out mechanically unstable. These values are for it undistorted.", "Through its 6 O, Ni shares edges with 6 Co. Through its 6 O, Co shares edges with 3 Ni and 3 Co.", "The strongest bonds, judged by their lengths, form layers, and the shortest contact between those is O–O at 2.90 Å.", "Another structure of this formula, one from the Materials Project in space group C2/m, lies 3 meV per atom below the crystal, which counts as a tie, and has nearly the same volume.", "Occupations of the d shells' natural orbitals, out of 1 for each spin, with U = 2.3 eV on Co and 2.4 eV on Ni: Ni, 0.99 × 3, 0.54 × 2 in both spins; Co, majority 0.99 × 3, 0.55 × 2 and minority 0.99 × 2, 0.43 × 2, 0.16.", "The electrons with a U may settle in several states, and this is the lowest that a search found in this cell.", "The band gap is indirect, from a point near k = (0.08, 0.4, 0) to a point near k = (1, 0.32, 0). The least direct gap lies at a point near k = (0.01, 0.48, 0.02). Here k is in the reciprocal axes of the conventional cell."]}, "run_times": {"relaxation_and_ground_state": ["r²SCAN+U+rVV10 single point, 19 runs: from 8 s (18 atoms, 32 k-points, light settings) to 45 s (36 atoms, 16 k-points, spin-polarised, light settings) on 4 vCPUs (AMD EPYC), summing to 8.1 min.", "r²SCAN+U+rVV10 single point, 12 runs (spin-polarised, light settings): from 10 s (18 atoms, 108 k-points) to 29 s (36 atoms, 54 k-points) on 16 vCPUs (AMD EPYC), summing to 3.4 min.", "r²SCAN+U+rVV10 search for the lowest filling of the orbitals, 3 runs (18 atoms, 18 k-points, spin-polarised, light settings): 38 s to 4.5 min each on 4 vCPUs (AMD EPYC), summing to 7.0 min.", "r²SCAN+U+rVV10 relaxation, 7 runs (18 atoms, spin-polarised): from 10 s (48 k-points, 2 steps) to 41 s (48 k-points, 8 steps) on 16 vCPUs (AMD EPYC), summing to 2.8 min.", "r²SCAN+U+rVV10 single point with band energies, 3 runs (18 atoms, 256 k-points, spin-polarised): from 26 s (bands at 29 k-points) to 34 s (bands at 77 k-points) on 16 vCPUs (AMD EPYC), summing to 89 s.", "Together these used 3.1 vCPU-hours."]}}